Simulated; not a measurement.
{"material": "amorphous Al₂Ti₂O₇ on InAs", "family": "amorphous insulators on silicon, germanium and other cubic channels", "design": {"channel": "InAs", "host": "Ti", "guest": "Al", "share": 0.5, "nitrogen": 0}, "what": "one cell of amorphous Al₂Ti₂O₇", "formula": "Al20Ti20O70", "method": "Quenched from the melt with the learned potential PET-MAD, which also gave the vibrations, and relaxed with its cell in r²SCAN (our DFT code). The gap with vibrations is from one snapshot, so its difference from the gap at rest is noisy. A gap is at Γ. It passes over one filled level for every 20 anions, and up to as many empty ones that are spread over fewer than ten atoms. The optical permittivity is from r²SCAN in VASP.", "check_against_measurements": {"summary": "This method failed its check, against internal photoemission from one group on 12 channels and photoemission from seven groups on silicon. Between channels, a change in the insulator's conduction edge over the channel's valence edge was 0.68 eV off (root mean square), where 0.5 was allowed and predicting no change gives 0.70. A change of insulator was 0.69 eV off for electrons, against 0.64, and 0.87 for holes, against 0.92. Without silica, both were about twice as far off as predicting no change. Against internal photoemission, the conduction edges of insulators other than silica lay 0.5 eV too low on silicon, on average, and 0.5 eV too high on germanium. Barriers for holes were 0.7 eV too high on average, and Al₂O₃'s and HfO₂'s on silicon 0.9 to 2.3 eV too high. Nine of the alloy channels weren't compared, SiGe among them. The channel's gap, which the barrier for electrons subtracts, is unchecked, as are the density, the permittivity and the bonds.", "properties": {}}, "caveats": ["By our own rule, a cell is partly crystallised if its cations' strongest Bragg peak is over half a perfect crystal's. Glassy ones have 0.15 to 0.4 of it, and some lie between.", "The hybrid's gaps of these glasses can miss those of real films by about 2 eV either way. Silica's is 9.9 eV against a measured 8.9 (Afanas'ev and Stesmans, 2000)."], "quench_ps": 13.8, "partly_crystallised": false, "density_g_cm3": 3.181, "optical_permittivity_zz": 3.76, "gap_ev": {"r2scan": 3.248, "hse06": 4.523, "dielectric_dependent_pbe0": 5.457, "dielectric_dependent_pbe0_with_vibrations": 5.727}, "cations": {"Al": {"anions_around": 4.55, "median_bond_angstrom": 1.8}, "Ti": {"anions_around": 5.2, "median_bond_angstrom": 1.92}}, "largest_force_left_ev_angstrom": 0.026, "structure_from_learned_potential": {"lattice_angstrom": [[11.11, 0.0, 0.0], [0.0, 11.11, 0.0], [0.0, 0.0, 11.11]], "sites_fractional": [["O", 0.4072, 0.7525, 0.2342], ["Al", 0.1767, 0.3619, 0.4348], ["O", 0.8231, 0.0967, 0.0915], ["O", 0.5813, 0.1277, 0.009], ["Al", 0.7366, 0.7182, 0.7237], ["O", 0.3055, 0.8956, 0.7774], ["Al", 0.388, 0.5622, 0.6734], ["O", 0.6522, 0.7103, 0.5898], ["O", 0.6335, 0.9138, 0.0291], ["Ti", 0.0808, 0.9786, 0.2652], ["O", 0.0589, 0.4287, 0.6596], ["Ti", 0.1709, 0.9528, 0.8544], ["O", 0.4855, 0.1238, 0.4678], ["Ti", 0.7341, 0.0471, 0.9667], ["O", 0.4987, 0.9931, 0.2401], ["O", 0.002, 0.65, 0.0876], ["O", 0.416, 0.4379, 0.0341], ["Ti", 0.9025, 0.9433, 0.728], ["Al", 0.5208, 0.1372, 0.3124], ["O", 0.8269, 0.7606, 0.3992], ["O", 0.0911, 0.0034, 0.4264], ["Al", 0.1379, 0.2669, 0.1764], ["Al", 0.5008, 0.749, 0.5324], ["O", 0.2472, 0.3615, 0.8518], ["Ti", 0.4793, 0.8553, 0.7945], ["O", 0.6799, 0.179, 0.3222], ["O", 0.9468, 0.5902, 0.5501], ["O", 0.3088, 0.2774, 0.51], ["Al", 0.7283, 0.8352, 0.4987], ["Ti", 0.4275, 0.6142, 0.9914], ["O", 0.4506, 0.5883, 0.5009], ["O", 0.8318, 0.8231, 0.6463], ["Ti", 0.8745, 0.7369, 0.1969], ["O", 0.5824, 0.806, 0.402], ["O", 0.3475, 0.8071, 0.4452], ["Ti", 0.9626, 0.1236, 0.4888], ["O", 0.1594, 0.1093, 0.8858], ["Ti", 0.1146, 0.5911, 0.5771], ["O", 0.8525, 0.2546, 0.4985], ["Ti", 0.3058, 0.6238, 0.3382], ["O", 0.7821, 0.4654, 0.464], ["Al", 0.7517, 0.3336, 0.8429], ["Ti", 0.4354, 0.3844, 0.8695], ["O", 0.4069, 0.2125, 0.8733], ["O", 0.2284, 0.5644, 0.708], ["O", 0.3612, 0.9696, 0.0429], ["O", 0.8379, 0.3255, 0.2663], ["Ti", 0.1228, 0.5563, 0.0804], ["Ti", 0.2848, 0.829, 0.0675], ["O", 0.2315, 0.3285, 0.2878], ["O", 0.0245, 0.4127, 0.4107], ["O", 0.5419, 0.9967, 0.8224], ["O", 0.5449, 0.1742, 0.6739], ["Al", 0.8426, 0.6087, 0.428], ["O", 0.5917, 0.3427, 0.8554], ["O", 0.8171, 0.3774, 0.7053], ["O", 0.8079, 0.695, 0.0243], ["O", 0.1846, 0.6035, 0.2463], ["O", 0.7181, 0.792, 0.1964], ["O", 0.1512, 0.8586, 0.9876], ["O", 0.9706, 0.8647, 0.2118], ["O", 0.7023, 0.986, 0.5351], ["O", 0.2199, 0.5255, 0.4663], ["Al", 0.2585, 0.2209, 0.9249], ["O", 0.4003, 0.4949, 0.2845], ["O", 0.4068, 0.7218, 0.6694], ["Al", 0.6656, 0.7611, 0.9984], ["Ti", 0.2406, 0.1112, 0.4708], ["Al", 0.9539, 0.4348, 0.2732], ["O", 0.2574, 0.2656, 0.0762], ["O", 0.2191, 0.8791, 0.2224], ["O", 0.6284, 0.5798, 0.3157], ["O", 0.064, 0.1305, 0.1967], ["O", 0.7339, 0.1726, 0.8503], ["O", 0.5654, 0.6584, 0.0741], ["Al", 0.1441, 0.4582, 0.7915], ["Ti", 0.4668, 0.2807, 0.5667], ["Al", 0.5224, 0.4952, 0.3933], ["Ti", 0.9063, 0.4076, 0.5787], ["O", 0.8962, 0.5823, 0.2777], ["O", 0.1554, 0.7496, 0.5775], ["O", 0.4398, 0.5555, 0.8357], ["O", 0.2667, 0.6395, 0.0396], ["O", 0.3, 0.0523, 0.337], ["O", 0.064, 0.519, 0.9148], ["O", 0.8399, 0.6231, 0.7946], ["O", 0.471, 0.2561, 0.2305], ["O", 0.1017, 0.2177, 0.484], ["Al", 0.3647, 0.9039, 0.3059], ["Al", 0.7343, 0.3196, 0.4045], ["Al", 0.5648, 0.0394, 0.5799], ["Ti", 0.823, 0.1579, 0.2401], ["O", 0.9403, 0.0744, 0.6381], ["O", 0.8928, 0.0609, 0.346], ["O", 0.0527, 0.8952, 0.763], ["O", 0.6308, 0.7599, 0.8364], ["O", 0.4334, 0.4044, 0.6742], ["O", 0.575, 0.3573, 0.4549], ["Al", 0.5585, 0.1643, 0.8443], ["Al", 0.5101, 0.0054, 0.0793], ["O", 0.4144, 0.7756, 0.9407], ["O", 0.4857, 0.9038, 0.6151], ["Al", 0.3655, 0.3529, 0.18], ["Ti", 0.5844, 0.7225, 0.2554], ["Ti", 0.2859, 0.8471, 0.6065], ["Ti", 0.8925, 0.5729, 0.9353], ["O", 0.8266, 0.9475, 0.8716], ["O", 0.0522, 0.4047, 0.149], ["O", 0.2601, 0.0099, 0.5914], ["O", 0.8201, 0.43, 0.9493]]}, "structure_after_r2scan": {"lattice_angstrom": [[11.265, -0.31, 0.023], [-0.31, 10.964, -0.16], [0.023, -0.16, 11.071]], "sites_fractional": [["O", 0.4172, 0.7356, 0.2382], ["Al", 0.1724, 0.3598, 0.4329], ["O", 0.8257, 0.1139, 0.083], ["O", 0.5793, 0.1343, 0.0101], ["Al", 0.7369, 0.7254, 0.7285], ["O", 0.3094, 0.8921, 0.7795], ["Al", 0.3911, 0.5592, 0.6729], ["O", 0.6475, 0.7193, 0.5977], ["O", 0.6334, 0.9222, 0.0363], ["Ti", 0.1066, 0.9706, 0.2654], ["O", 0.0565, 0.4275, 0.6602], ["Ti", 0.1711, 0.9495, 0.8463], ["O", 0.4819, 0.1187, 0.4662], ["Ti", 0.7298, 0.0568, 0.9627], ["O", 0.4878, 0.9893, 0.2378], ["O", 0.0045, 0.6431, 0.0894], ["O", 0.4164, 0.4409, 0.0353], ["Ti", 0.9067, 0.952, 0.732], ["Al", 0.5118, 0.1376, 0.3111], ["O", 0.8265, 0.7624, 0.4042], ["O", 0.0743, 0.0048, 0.4266], ["Al", 0.1347, 0.2616, 0.1723], ["Al", 0.5023, 0.7482, 0.5336], ["O", 0.2473, 0.3604, 0.8486], ["Ti", 0.4854, 0.847, 0.7996], ["O", 0.667, 0.1822, 0.3239], ["O", 0.9576, 0.5951, 0.5539], ["O", 0.3063, 0.2695, 0.507], ["Al", 0.7288, 0.8385, 0.5023], ["Ti", 0.4291, 0.6136, 0.9977], ["O", 0.454, 0.583, 0.5051], ["O", 0.8311, 0.8315, 0.6458], ["Ti", 0.8798, 0.7342, 0.1973], ["O", 0.5868, 0.8039, 0.4041], ["O", 0.3501, 0.796, 0.4426], ["Ti", 0.9504, 0.1275, 0.4864], ["O", 0.1545, 0.1067, 0.8805], ["Ti", 0.1227, 0.5878, 0.5793], ["O", 0.8447, 0.2594, 0.5013], ["Ti", 0.3109, 0.618, 0.3357], ["O", 0.7839, 0.4723, 0.4692], ["Al", 0.7479, 0.3427, 0.8445], ["Ti", 0.4371, 0.3862, 0.8654], ["O", 0.404, 0.2119, 0.8714], ["O", 0.2347, 0.5596, 0.7078], ["O", 0.3564, 0.9767, 0.0342], ["O", 0.8313, 0.3298, 0.2692], ["Ti", 0.1221, 0.5506, 0.0767], ["Ti", 0.2796, 0.8288, 0.0505], ["O", 0.2268, 0.3216, 0.2878], ["O", 0.0257, 0.4133, 0.4089], ["O", 0.5454, 0.9971, 0.8245], ["O", 0.5424, 0.1758, 0.6733], ["Al", 0.8562, 0.6145, 0.4338], ["O", 0.5907, 0.349, 0.8574], ["O", 0.8136, 0.3874, 0.7084], ["O", 0.8192, 0.7065, 0.0239], ["O", 0.1908, 0.5901, 0.2415], ["O", 0.7259, 0.7929, 0.1946], ["O", 0.1451, 0.8541, 0.9773], ["O", 0.9835, 0.86, 0.2176], ["O", 0.7027, 0.9921, 0.5348], ["O", 0.2255, 0.5218, 0.4675], ["Al", 0.2569, 0.2209, 0.921], ["O", 0.4005, 0.4855, 0.2869], ["O", 0.4129, 0.7211, 0.6739], ["Al", 0.6773, 0.7705, 0.0084], ["Ti", 0.2224, 0.1044, 0.4749], ["Al", 0.9566, 0.435, 0.2727], ["O", 0.2532, 0.2696, 0.0721], ["O", 0.2304, 0.856, 0.2122], ["O", 0.6277, 0.574, 0.3117], ["O", 0.0841, 0.1111, 0.1927], ["O", 0.7284, 0.1805, 0.8474], ["O", 0.571, 0.6618, 0.0721], ["Al", 0.146, 0.4541, 0.7909], ["Ti", 0.4622, 0.2745, 0.5657], ["Al", 0.5211, 0.4912, 0.3937], ["Ti", 0.9038, 0.413, 0.5819], ["O", 0.9042, 0.5838, 0.2823], ["O", 0.1682, 0.748, 0.584], ["O", 0.4418, 0.5588, 0.8389], ["O", 0.265, 0.6392, 0.0316], ["O", 0.2812, 0.0285, 0.3433], ["O", 0.0631, 0.517, 0.9105], ["O", 0.8395, 0.6331, 0.7945], ["O", 0.4586, 0.2482, 0.2273], ["O", 0.0946, 0.2197, 0.4879], ["Al", 0.3662, 0.889, 0.304], ["Al", 0.7303, 0.3242, 0.4084], ["Al", 0.5666, 0.0423, 0.5757], ["Ti", 0.805, 0.1621, 0.2373], ["O", 0.938, 0.0834, 0.6401], ["O", 0.8815, 0.0755, 0.3385], ["O", 0.0503, 0.8924, 0.7557], ["O", 0.6355, 0.7645, 0.8447], ["O", 0.4336, 0.4016, 0.6769], ["O", 0.5723, 0.3571, 0.4573], ["Al", 0.5551, 0.1671, 0.8454], ["Al", 0.5054, 0.0071, 0.0755], ["O", 0.4203, 0.7794, 0.9445], ["O", 0.4809, 0.9075, 0.6111], ["Al", 0.3619, 0.3496, 0.1806], ["Ti", 0.5915, 0.7179, 0.2563], ["Ti", 0.2979, 0.8534, 0.6095], ["Ti", 0.8975, 0.5824, 0.9318], ["O", 0.8245, 0.9551, 0.8728], ["O", 0.049, 0.3945, 0.1468], ["O", 0.2529, 0.0116, 0.5975], ["O", 0.8188, 0.4405, 0.9538]]}, "run_times": ["r²SCAN and HSE06 on the channel's crystal in our DFT code (8 atoms): 52 s on 16 vCPUs (AMD EPYC).", "melt, quench and vibrations of the glass with PET-MAD, 6 runs (110 atoms): 818 to 1,363 s each on 4 vCPUs (Intel Xeon).", "r²SCAN relaxation of the glass in our DFT code, 6 runs (110 atoms): 114 to 442 s each on 16 vCPUs (AMD EPYC, Intel Xeon).", "levels of the glass in our DFT code, once with HSE06 and twice with dielectric-dependent PBE0, 6 runs (110 atoms): 258 to 387 s each on 16 vCPUs (AMD EPYC, Intel Xeon).", "melt and quench of the insulator on the channel with PET-MAD, 10 runs (265 atoms): 647 to 1,801 s each on 16 vCPUs (AMD EPYC, Intel Xeon).", "r²SCAN relaxation of the stack in our DFT code, 10 runs (265 atoms): 311 to 1,133 s each on 16 vCPUs (AMD EPYC, Intel Xeon)."]}